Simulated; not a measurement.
{"formula": "RbNaAl2Cl8", "space_group": "R-3", "property": "electric field gradients and quadrupole couplings", "method": {"name": "r²SCAN+rVV10", "program": "dft", "known_error": "In our tests on 74 crystals, 83 quadrupole couplings of various elements lay typically 10% from the measured ones, and within 25% four times in five, though small ones can be far off."}, "notes": ["The gradients are for atoms at rest. Vzz is the tensor's principal value of largest size. A coupling is the size of eQVzz/h, for the isotope's tabulated quadrupole moment Q (Stone, IAEA, INDC(NDS)-0833, 2021). A site's number counts its element's sites in the structure's order.", "The remaining notes are on the crystal's structure and ground state.", "The gap of a halide in r²SCAN+rVV10 is typically 25 to 35% too narrow, by our tests."], "structure": {"cell": {"a": 6.362, "c": 27.141}, "sites": [["Rb", "3a", 0, 0, 0], ["Na", "3b", 0, 0, 0.5], ["Al", "6c", 0, 0, 0.2516], ["Cl", "6c", 0, 0, 0.3305], ["Cl", "18f", 0.0023, 0.3573, 0.4397]], "relaxed_in": "r²SCAN+rVV10", "starting_structure": "a calculated one from the Alexandria database"}, "values": {"sites": {"Rb": {"Vzz_1e21_V_per_m2": -0.74, "asymmetry": 0.0, "isotope": "87Rb", "quadrupole_coupling_size_MHz": 2.37, "highest_NQR_line_MHz": 1.19}, "Na": {"Vzz_1e21_V_per_m2": -0.083, "asymmetry": 0.0, "isotope": "23Na", "quadrupole_coupling_size_MHz": 0.208, "highest_NQR_line_MHz": 0.104}, "Al": {"Vzz_1e21_V_per_m2": -0.036, "asymmetry": 0.0, "isotope": "27Al", "quadrupole_coupling_size_MHz": 0.128, "highest_NQR_line_MHz": 0.038}, "Cl1": {"Vzz_1e21_V_per_m2": 10.8, "asymmetry": 0.0, "Vzz_axis": "along c (towards a neighbouring Al)", "isotope": "35Cl", "quadrupole_coupling_size_MHz": 21.4, "highest_NQR_line_MHz": 10.7}, "Cl2": {"Vzz_1e21_V_per_m2": 11.5, "asymmetry": 0.29, "Vzz_axis": "towards a neighbouring Al", "isotope": "35Cl", "quadrupole_coupling_size_MHz": 22.7, "highest_NQR_line_MHz": 11.5}}}, "ground_state": {"method": "r²SCAN+rVV10", "program": "dft", "energy_above_hull_meV_per_atom": 0, "magnetic_order": "none"}, "notes_on_the_results": {"notes": ["By Löwdin's projections, Cl1's p orbital along the axis of Vzz holds 1.70 electrons, and the two across it 1.91 each on average; Cl2's p orbital along the axis of Vzz holds 1.70 electrons, and the two across it 1.91 each on average. These counts move charge from anions to cations, so they compare only between sites with like neighbours, and to about 0.03 electron. In our tests such counts followed large changes of a gradient, but not always those of about 10%."]}, "run_times": {"this_property": ["r²SCAN+rVV10 single point with electric field gradients (12 atoms, 196 k-points): 12 s on 16 vCPUs (Intel Xeon).", "r²SCAN+rVV10 single point (12 atoms, 196 k-points): 13 s on 16 vCPUs (Intel Xeon).", "Together these used 6.7 vCPU-minutes."]}}